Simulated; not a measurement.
{"formula": "V2O5", "space_group": "Pmmn", "property": "phonon spectrum", "method": {"name": "harmonic phonons by finite displacements in r²SCAN+rVV10", "program": "The DFT code for the forces and phonopy 4.13 for the interpolation, with our own scripts for the force constants and sums", "known_error": "In our tests of r²SCAN on insulators without moments, the highest optical frequency at Γ, without any longitudinal shift, was typically 1.3% from the measured one (91 crystals) and the entropy at 298 K 1.2% (62), with nine in ten within about 6 and 4%, but one soft polar mode was 30% too low."}, "notes": ["The force constants are from frozen waves at 8 distinct wavevectors, on a superlattice that is at least 7 Å across.", "The LO–TO splitting is from Born charges and ε∞ found by perturbation theory with r²SCAN.", "The optical frequencies at Γ are without the shift of the longitudinal modes.", "The sums over the modes are given whether or not the crystal survives to each temperature, and leave out anharmonicity and thermal expansion.", "An instability between the calculated wavevectors could be missed, as could a weak one to a uniform strain.", "The Debye temperature is that of a Debye spectrum with the same mean frequency, and can lie far from the usual one, which rests on the sound waves.", "The dispersion's lines are in the reciprocal axes of the conventional cell, and run from Γ up to the wave that doubles the primitive cell. A point with * is interpolated, which is least sure for the lowest branches, and can make a real mode imaginary. At ζ = 0 the longitudinal modes have their shift for that direction. On a superlattice under 10 Å across, a low mode with * can be off by half or more, as one was in our test of HfVGe. Here the interpolation may well make the lowest modes too soft.", "Wavevectors q are in the reciprocal axes of the conventional cell.", "The remaining notes are on the crystal's structure and ground state.", "A real form can lie above another if it is made at high pressure or temperature. DFT can also misrank two forms, as r²SCAN puts rutile above anatase, and hcp Co above bcc.", "In our tests on thirteen oxides of pentavalent V, the gap in r²SCAN was from 13% narrower than the measured one to 30% wider, and more often wider."], "caution": "Some of these results are doubtful; see the notes after them.", "values": {"has_imaginary_modes": false, "highest_frequency_cm-1": 1106, "optical_frequencies_at_gamma_cm-1": [64, 84, 115, 153, 153, 155, 162, 206, 210, 214, 227, 283, 287, 295, 298, 299, 308, 320, 327, 337, 364, 366, 411, 432, 479, 481, 494, 500, 503, 543, 636, 703, 703, 796, 976, 1016, 1019, 1035, 1036], "highest_longitudinal_frequency_at_gamma_cm-1": 1104, "frequencies_at_zone_boundary_cm-1": {"q = (0, 1/2, 0)": [46, 46, 49, 49, 109, 109, 141, 141, 154, 154, 206, 206, 220, 220, 291, 291, 292, 292, 299, 299, 326, 326, 375, 375, 401, 401, 476, 476, 497, 497, 520, 520, 619, 619, 703, 703, 978, 978, 1019, 1019, 1036, 1036], "q = (0, 0, 1/2)": [83, 84, 93, 98, 106, 117, 118, 125, 157, 159, 193, 218, 222, 227, 263, 281, 286, 286, 288, 294, 300, 315, 350, 355, 405, 410, 426, 475, 482, 491, 496, 497, 537, 590, 698, 698, 787, 816, 1080, 1090, 1092, 1103], "q = (1/2, 0, 1/2)": [89, 89, 92, 92, 99, 99, 146, 146, 169, 169, 204, 204, 213, 213, 291, 291, 359, 359, 371, 371, 390, 390, 415, 415, 418, 418, 452, 452, 462, 462, 521, 521, 576, 576, 780, 780, 846, 846, 1065, 1065, 1072, 1072], "q = (1/2, 1/2, 1/2)": [90, 90, 90, 90, 99, 99, 146, 146, 169, 169, 205, 205, 211, 211, 292, 292, 352, 352, 376, 376, 388, 388, 412, 412, 430, 430, 437, 437, 472, 472, 519, 519, 578, 578, 780, 780, 847, 847, 1065, 1065, 1071, 1071], "q = (0, 1/2, 1/2)": [90, 90, 101, 101, 102, 102, 129, 129, 158, 158, 196, 196, 224, 224, 265, 265, 286, 286, 291, 291, 315, 315, 362, 362, 408, 408, 473, 473, 493, 493, 504, 504, 543, 543, 698, 698, 803, 803, 1083, 1083, 1099, 1099], "q = (1/2, 0, 0)": [127, 127, 143, 143, 165, 165, 170, 170, 175, 175, 240, 240, 243, 243, 302, 302, 331, 331, 340, 340, 380, 380, 407, 407, 413, 413, 460, 460, 476, 476, 532, 532, 583, 583, 816, 816, 877, 877, 1019, 1019, 1021, 1021], "q = (1/2, 1/2, 0)": [133, 133, 141, 141, 158, 158, 165, 165, 183, 183, 241, 241, 242, 242, 302, 302, 331, 331, 341, 341, 375, 375, 402, 402, 428, 428, 443, 443, 489, 489, 528, 528, 585, 585, 816, 816, 877, 877, 1019, 1019, 1021, 1021]}, "dispersion_cm-1": {"(ζ, 0, 0)": {"ζ = 0": [0, 0, 0, 64, 84, 115, 153, 153, 155, 162, 206, 210, 226, 227, 283, 287, 297, 299, 308, 320, 325, 327, 337, 364, 366, 411, 432, 479, 481, 494, 503, 543, 636, 703, 703, 796, 858, 976, 1016, 1019, 1035, 1036], "ζ = 1/4*": [76, 77, 116, 132, 143, 151, 169, 185, 196, 198, 217, 226, 228, 235, 289, 310, 320, 322, 326, 337, 346, 357, 379, 386, 402, 406, 410, 414, 472, 490, 512, 523, 580, 643, 791, 836, 844, 939, 1016, 1018, 1029, 1030], "ζ = 1/2": [127, 127, 143, 143, 165, 165, 170, 170, 175, 175, 240, 240, 243, 243, 302, 302, 331, 331, 340, 340, 380, 380, 407, 407, 413, 413, 460, 460, 476, 476, 532, 532, 583, 583, 816, 816, 877, 877, 1019, 1019, 1021, 1021]}, "(0, ζ, 0)": {"ζ = 0": [0, 0, 0, 64, 87, 115, 153, 153, 155, 162, 206, 210, 214, 227, 283, 287, 295, 297, 299, 308, 320, 327, 364, 366, 398, 411, 479, 481, 494, 500, 503, 543, 592, 636, 703, 703, 976, 981, 1019, 1020, 1035, 1036], "ζ = 1/4*": [25, 25, 55, 59, 75, 126, 144, 153, 155, 155, 204, 209, 216, 225, 285, 288, 294, 298, 299, 301, 322, 330, 361, 383, 390, 410, 478, 479, 495, 499, 508, 535, 602, 632, 703, 703, 976, 980, 1019, 1019, 1036, 1036], "ζ = 1/2": [46, 46, 49, 49, 109, 109, 141, 141, 154, 154, 206, 206, 220, 220, 291, 291, 292, 292, 299, 299, 326, 326, 375, 375, 401, 401, 476, 476, 497, 497, 520, 520, 619, 619, 703, 703, 978, 978, 1019, 1019, 1036, 1036]}, "(0, 0, ζ)": {"ζ = 0": [0, 0, 0, 64, 84, 115, 153, 153, 155, 163, 206, 210, 214, 227, 283, 287, 295, 297, 299, 309, 320, 327, 337, 364, 366, 411, 432, 479, 494, 500, 503, 504, 543, 638, 703, 703, 796, 976, 1016, 1035, 1036, 1104], "ζ = 1/4*": [58, 58, 70, 82, 91, 95, 135, 154, 156, 158, 197, 215, 217, 227, 273, 285, 292, 293, 293, 297, 314, 317, 340, 363, 388, 419, 420, 477, 492, 493, 498, 501, 540, 607, 701, 701, 790, 879, 1056, 1064, 1071, 1106], "ζ = 1/2": [83, 84, 93, 98, 106, 117, 118, 125, 157, 159, 193, 218, 222, 227, 263, 281, 286, 286, 288, 294, 300, 315, 350, 355, 405, 410, 426, 475, 482, 491, 496, 497, 537, 590, 698, 698, 787, 816, 1080, 1090, 1092, 1103]}}, "density_of_states": {"bin_width_cm-1": 100, "percent_of_modes": [7, 18, 15, 17, 15, 8, 2, 4, 5, 1, 9, 0]}, "mean_frequency_cm-1": 425, "mean_frequency_by_element_cm-1": {"V": 367, "O": 448}, "debye_temperature_of_the_mean_frequency_K": 815, "widest_gap_cm-1": 35, "branch_groups": [{"branches": 14, "range_cm-1": [0, 243], "kinetic_energy_percent": {"O": 64, "V": 36}}, {"branches": 24, "range_cm-1": [263, 981], "kinetic_energy_percent": {"O": 75, "V": 25}}, {"branches": 4, "range_cm-1": [1016, 1106], "kinetic_energy_percent": {"O": 77, "V": 23}}], "zero_point_energy_meV_per_atom": 79.0, "vibrational_free_energy_meV_per_atom": {"50 K": 79, "100 K": 77, "200 K": 69, "298 K": 54, "600 K": -25, "1000 K": -184}, "vibrational_entropy_J_per_K_mol_atoms": {"50 K": 1.1, "100 K": 4.3, "200 K": 11.5, "298 K": 17.8, "600 K": 31.9, "1000 K": 43.8}, "isochoric_heat_capacity_J_per_K_mol_atoms": {"50 K": 2.5, "100 K": 7.1, "200 K": 13.9, "298 K": 17.7, "600 K": 22.3, "1000 K": 23.9}, "isochoric_specific_heat_at_298_K_J_per_g_K": 0.68, "mean_on_site_force_constant_N_per_m": {"V": 618, "O": 269}, "rms_displacement_along_one_axis_at_298_K_Å": null, "rms_displacement_along_one_axis_at_0_K_Å": null, "rms_displacement_by_axis_at_298_K_Å": null}, "measured": ["The measured heat capacity is 18.23 J/(K·mol of atoms), at 298 K, by drop calorimetry (Cook, Journal of the American Chemical Society, 1947).", "The measured standard entropy is 18.71 J/(K·mol of atoms), at 298 K (quoted by the CRC Handbook of Chemistry and Physics, 2000).", "The measured highest Raman-active phonon that isn't an LO mode is 994 cm⁻¹, by Raman spectroscopy, on a powder (Ruan et al., Nature Communications, 2022).", "A measured heat capacity is at constant pressure, and so tends to lie above one at constant volume. It also includes any share of the spins and of the conduction electrons.", "A measured entropy includes any share of the spins and of the conduction electrons, and what expansion adds, which a value at a fixed volume leaves out.", "A measured frequency includes anharmonicity, which a harmonic one leaves out, and a mode that the measurement doesn't see can lie higher.", "Measured: heat capacity 127.3 J/(mol K) (298 K).", "Measured: heat capacity 127.7 J/(mol K) (298.15 K, evaluated compilation).", "Measured: heat capacity 127.63 J/(mol K) (298 K).", "Measured: highest zone-centre phonon 992 cm⁻¹ (Raman spectroscopy).", "Measured: highest zone-centre phonon 996 cm⁻¹ (layered V2O5 (PDF 41-1426), powder, operando Raman spectroscopy).", "Measured: standard entropy 131 J/(mol K) (orthorhombic, 298 K).", "Measured: standard entropy 131 J/(mol K) (298 K).", "Measured: standard entropy 31.3 cal/(mol K) (298.15 K)."], "structure": {"origin_choice": 2, "cell": {"a": 3.535, "b": 11.563, "c": 4.222}, "sites": [["V", "4e", 0.25, 0.1018, 0.1119], ["O", "2a", 0.25, 0.25, 0.0065], ["O", "4e", 0.25, 0.1032, 0.4853], ["O", "4e", 0.25, 0.5687, 0.9962]], "relaxed_in": "r²SCAN+rVV10", "starting_structure": "a measured one from the Crystallography Open Database"}, "ground_state": {"method": "r²SCAN+rVV10", "program": "dft", "energy_above_hull_meV_per_atom": 13, "magnetic_order": "none"}, "notes_on_the_results": {"notes": ["No mode is imaginary at the wavevectors that were calculated. Between them the interpolation dips to 13i cm⁻¹ in a few modes, which is probably its own error.", "The zone's boundary is listed only where a wave doubles the cell. The softest mode there has 59% of its kinetic energy on V and 41% on O, and moves the atoms mostly along a.", "The displacements are unsettled and may be far off, and the sums at 50 to 200 K are less sure than the rest, since they rest on the longest waves, which the interpolation makes too soft.", "The remaining notes are on the crystal's structure and ground state.", "The crystal's relaxation began in space group Pmn2_1 with 14 atoms in the primitive cell, and ended within 0.03 Å of the higher symmetry of space group Pmmn.", "The crystal lies 13 meV per atom above another structure of this formula, one from our own calculations in space group P4/n."]}, "run_times": {"this_property": ["r²SCAN+rVV10 single point (14 atoms, 144 k-points): 38 s on 4 vCPUs (AMD EPYC).", "r²SCAN+rVV10 single point, 59 runs: from 30 s (14 atoms, 144 k-points) to 2.1 min (28 atoms, 72 k-points) on 16 vCPUs (AMD EPYC), summing to 79 min.", "r²SCAN DFPT permittivity and Born charges with their ground state (14 atoms, 100 k-points, 400-point k-mesh for the field's response in a reduced basis): 2.4 min on 16 vCPUs (Intel Xeon).", "phonopy, phonon spectrum and thermal properties from given force constants (14 atoms): 3 s on 4 vCPUs (AMD EPYC).", "phonopy, phonon density of states from given force constants (14 atoms): 2 s on 4 vCPUs (AMD EPYC).", "phonopy, phonon dispersion from given force constants (14 atoms): 2 s on 4 vCPUs (AMD EPYC).", "Together these used 22 vCPU-hours."]}}